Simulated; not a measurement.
{"formula": "ZnS", "space_group": "P6_3mc", "property": "point defect", "of": {"defect": "Fe on Zn's site"}, "method": {"name": "HSE06 supercell at one k-point, with the atoms relaxed from where r²SCAN left them after a search in PBEsol, and corrected for its size, with r²SCAN's changes of energy in a larger supercell of 96 atoms", "program": "VASP 6.6.1, with our DFT code for the band gap and the permittivities, and pydefect 0.10.1 for the correction", "known_error": "Twelve levels of V to Ni in five semiconductors, none an oxide or halide, lay 0.2 eV too near the valence band on average and up to 0.75; those tests had no larger supercell and no relaxation in the hybrid."}, "notes": ["Charges from +4 to −2 were calculated, in a supercell of 48 atoms whose images lie 9.8 Å apart. There, at one mean-value k-point, away from Γ, VASP relaxed 39 defect structures with PBEsol, and then, with r²SCAN, the best at each charge that the defect held. A relaxation stops, often at its first step in the second functional, once it is predicted to gain under 4 meV more in the first or 8 meV in the second, and that gain is counted. One that runs out of steps may have up to 50 meV left. The size correction (after Kumagai and Oba) uses a static permittivity of 8.2 to 8.8 by axis.", "Where Fe has a partly filled d or f shell, its levels are less sure, since its starting structures and spins come from semilocal functionals, and a hybrid too can misplace such a shell.", "An electron that might trap itself beside it wasn't sought. Only the nearest neighbours are listed, so longer bonds may be left out.", "The remaining notes are on the crystal's structure and ground state.", "The gap in r²SCAN is typically 20 to 30% too narrow, by our tests."], "caution": "Some of these results are doubtful; see the notes after them.", "structure": {"cell": {"a": 3.806, "c": 6.245}, "sites": [["Zn", "2b", "1/3", "2/3", 0], ["S", "2b", "1/3", "2/3", 0.3743]], "relaxed_in": "r²SCAN", "starting_structure": "a measured one from the Crystallography Open Database"}, "values": {"host_band_gap_eV": 3.44, "stable_charges": [1, 0, -1], "transition_levels": [{"charges": "+1/0", "above_valence_band_eV": 0.58, "below_conduction_band_eV": 2.86}, {"charges": "0/-1", "above_valence_band_eV": 3.26, "below_conduction_band_eV": 0.18}], "capture_of_a_carrier": {"charge_before": 1, "captures": "electron", "zero_phonon_line_eV": 2.86, "relaxation_energy_eV": 0.34, "mean_phonon_energy_meV": 37, "huang_rhys_factor": 9.2, "classical_barrier_to_nonradiative_capture_eV": 4.67, "emission_peak_if_radiative_eV": 2.52, "emission_width_at_300_K_eV": 0.34}}, "measured": ["Measured on ZnS (phase not stated): defect level above the valence band 1.75 eV (for Fe, single donor (0/+)).", "Measured on ZnS (phase not stated): defect level above the valence band 2.01 eV (for Fe, donor (0/+), substitutional on cation site)."], "ground_state": {"method": "r²SCAN", "program": "our DFT code", "energy_above_hull_meV_per_atom": 0, "magnetic_order": "none"}, "notes_on_the_results": {"notes": ["VASP then relaxed the perfect cell and seven of the defect's structures in HSE06, on the same lattice. The perfect cell's atoms hardly moved. The valence-band top is the perfect cell's highest level, moved by r²SCAN's step from its k-point to the true top, and the gap of 3.4 eV is HSE06's by our DFT code.", "With r²SCAN, VASP also relaxed the states that are stable or nearly so in a larger supercell, of 96 atoms whose images lie 12.5 Å apart, and corrected them likewise. That changed their energies by +0.01 eV at +1, 0.00 eV at 0 and −0.01 eV at −1. HSE06 wasn't run in that cell, and its energies at those charges are given the same changes.", "As the Fermi level rises through the gap, the defect's charge goes from +1 to 0, then −1. (+1/0) lies 0.58 eV above the valence-band top and 2.86 eV below the conduction-band bottom. (0/−1) lies 3.26 eV above the valence-band top and 0.18 eV below the conduction-band bottom.", "Counting from the valence-band top, the study from r²SCAN's energies, in the same gap, has (+1/0) at 1.08 eV; (0/−1) at 2.90 eV.", "At a charge of 0, with four unpaired electrons and 96% of the atoms' spin on one Fe, it has 4 S at 2.35 Å, where Zn had 4 S at 2.33 Å. At a charge of −1, with three unpaired electrons and 99% of the atoms' spin on one Fe, it has 4 S at 2.35 Å, where Zn had 4 S at 2.33 Å. At a charge of +1, with five unpaired electrons and 86% of the atoms' spin on one Fe, it has 4 S at 2.29 Å, where Zn had 4 S at 2.33 Å.", "In HSE06 some of the charge is in a band at a charge of +3 and +2, so those are left out.", "The defect's own relaxation in HSE06 gained 0.01 eV at +1, 0.01 eV at 0 and 0.01 eV at −1.", "At a charge of +1 the defect can capture an electron from the conduction-band bottom, which frees 2.86 eV. The atoms then move, by 1.1 amu^½ Å in mass-weighted distance, and give 0.34 eV to phonons, so the emission peaks at 2.52 eV. Of that relaxation, 0.13 eV is the correction for the cell's size, mostly for the ions' polarisation beyond it. The motion and its forces are only those within the cell. By the forces that set off that motion, the phonons' mean energy is 37 meV, and so the Huang–Rhys factor is 9.2. That makes the band 0.26 eV wide at half its height in the cold, and 0.34 eV at 300 K. The two states' parabolas cross 4.7 eV up, which is the classical barrier to capture without light. Any error in HSE06's gap passes into these energies. Stiff modes rule the phonons' mean energy, so the Huang–Rhys factor is a lower bound. This isn't the light of a transition within Fe's own d or f shells, which wasn't calculated. In our one test, HSE06 put the emission of C in GaN 0.6 eV too low.", "HSE06 often makes so wide a gap too narrow, by a few tenths of an eV or, in the widest, by over 2 eV, so levels may lie further from one edge or both than is given, and one just inside the true gap may be missed.", "Another form of this crystal is 3 meV per atom lower, so this one may be unstable to a distortion that this supercell can't hold."]}, "run_times": {"this_property": ["Our DFT code, r²SCAN single point (4 atoms, 144 k-points): 4 s on 4 vCPUs (Intel Xeon 6975P-C).", "Our DFT code, HSE06 single point (4 atoms, 144 k-points): 5 s on 16 vCPUs (AMD EPYC).", "Our DFT code, r²SCAN single point with band energies (4 atoms, 320 k-points, bands at 4 k-points): 2 s on 4 vCPUs (AMD EPYC 9R45).", "Our DFT code, r²SCAN DFPT Γ-point phonons, permittivity and Born charges with their ground state (4 atoms, 245 k-points, further k-points of its own for the field's response): 39 s on 4 vCPUs (Intel Xeon Platinum 8488C).", "pydefect, finite-size charge corrections, 52 runs: 2 to 4 s each on 4 vCPUs (AMD EPYC), summing to 1.9 min.", "Its runs, timed or not, include those on the perfect crystal, and the semilocal search for the defect's structures."]}}